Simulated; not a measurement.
{"formula": "BiAlS3", "space_group": "P2_1/c", "property": "Seebeck coefficient against doping and temperature", "of": {"carriers": "holes"}, "method": {"name": "Boltzmann equation at a constant relaxation time, on HSE06's bands with spin–orbit coupling, as our own script fitted them to its levels and r²SCAN's", "program": "The DFT code and BoltzTraP2 26.3.1", "known_error": "In our only tests with gaps over 1 eV in r²SCAN, on three oxides and TiCoSb, whose gaps reach 2.2 eV, it fell short of all 14 measured coefficients, typically by a third. Our checks add no k-points between the lines that a note describes, so a value can occasionally be off by several times what they show, above all where many bands cross near an edge, as in a supercell."}, "notes": ["Each mass is that of one parabolic band with as many holes and the same conductivity or Seebeck coefficient.", "The values without an axis are for grains of all orientations side by side. In so low a symmetry the axes are the conductivity's principal ones, which are found anew at each doping and temperature.", "While one sign of carrier conducts, the coefficient depends on how the relaxation time changes with energy, and not on its length. The second set of values has scattering in proportion to the density of states, which in doped crystals missed measurements by more, nearly always falling short, and sometimes had the wrong sign.", "Doping only moves the Fermi level in the static crystal's bands, which is crude at 10²¹ per cm³. Phonon drag and polarons are left out, and whether the crystal can be so doped or so heated isn't calculated.", "The remaining notes are on the crystal's structure and ground state.", "Without spin–orbit coupling, the gap in r²SCAN+rVV10 of a compound of Pb, Bi or Po can be far wider than the real one, as it is in PbTe and Bi₂Te₃.", "With spin–orbit coupling a gap in r²SCAN+rVV10 is usually too narrow, so it needn't be nearer the real one than the gap without."], "caution": "Some of these results are doubtful; see the notes after them.", "structure": {"cell": {"a": 8.259, "b": 6.113, "c": 10.241, "beta": 113.94}, "sites": [["Bi", "4e", 0.2001, 0.2395, 0.2179], ["Al", "4e", 0.4157, 0.736, 0.9403], ["S", "4e", 0.1366, 0.6571, 0.7703], ["S", "4e", 0.3059, 0.0842, 0.9775], ["S", "4e", 0.4667, 0.5604, 0.1517]], "relaxed_in": "r²SCAN+rVV10", "starting_structure": "a calculated one from the Alexandria database"}, "values": {"net_doping_per_cm3": [1e+18, 1e+19, 1e+20, 1e+21], "seebeck_coefficient_microvolt_per_K": {"300 K": [570, 376, 211, 95], "600 K": [714, 516, 324, 151], "900 K": [772, 573, 376, 188]}, "seebeck_coefficient_with_scattering_by_density_of_states_microvolt_per_K": {"300 K": [460, 266, 96, 26], "600 K": [593, 396, 206, 70], "900 K": [674, 476, 282, 116]}, "seebeck_coefficient_by_axis_microvolt_per_K": {"best conducting": {"300 K": [570, 376, 209, 100], "600 K": [716, 518, 325, 154], "900 K": [774, 576, 379, 191]}, "second": {"300 K": [582, 387, 216, 83], "600 K": [708, 510, 316, 141], "900 K": [764, 566, 368, 180]}, "third": {"300 K": [553, 360, 210, 104], "600 K": [721, 523, 332, 158], "900 K": [778, 580, 383, 192]}}, "conductivity_over_relaxation_time_1e18_per_ohm_m_s": {"300 K": [0.021, 0.21, 2.0, 16], "600 K": [0.016, 0.16, 1.5, 13], "900 K": [0.012, 0.12, 1.2, 11]}, "conductivity_over_relaxation_time_by_axis_1e18_per_ohm_m_s": {"best conducting": {"300 K": [0.029, 0.29, 2.7, 21], "600 K": [0.022, 0.21, 2.1, 18], "900 K": [0.017, 0.17, 1.7, 15]}, "second": {"300 K": [0.021, 0.21, 2.0, 16], "600 K": [0.016, 0.16, 1.5, 13], "900 K": [0.012, 0.12, 1.2, 10]}, "third": {"300 K": [0.013, 0.13, 1.1, 9.7], "600 K": [0.0095, 0.095, 0.93, 8.1], "900 K": [0.0077, 0.077, 0.76, 6.9]}}, "fermi_level_below_the_valence_band_top_eV": {"300 K": [-0.1, -0.03, 0.04, 0.14], "600 K": [-0.28, -0.16, -0.04, 0.11], "900 K": [-0.49, -0.31, -0.13, 0.07]}, "conductivity_mass_in_electron_masses": {"300 K": [1.3, 1.4, 1.4, 1.8], "600 K": [1.8, 1.8, 1.9, 2.2], "900 K": [2.3, 2.3, 2.3, 2.6]}, "seebeck_mass_in_electron_masses": {"300 K": [1.8, 1.9, 2.3, 3.4], "600 K": [2.8, 2.8, 2.9, 3.1], "900 K": [2.9, 2.9, 2.9, 2.9]}, "highest_power_factor_over_relaxation_time_1e10_W_per_m_K2_s": {"300 K": 15, "600 K": 29, "900 K": 38}, "doping_at_that_power_factor_per_cm3": {"300 K": 7e+20, "600 K": 8e+20, "900 K": 1e+21}, "seebeck_coefficient_at_that_power_factor_microvolt_per_K": {"300 K": 115, "600 K": 164, "900 K": 188}, "gap_of_these_bands_eV": 2.33}, "ground_state": {"method": "r²SCAN+rVV10", "program": "dft", "energy_above_hull_meV_per_atom": 51, "magnetic_order": "none"}, "notes_on_the_results": {"notes": ["The bands are r²SCAN's, corrected by a fit to HSE06's own levels at 48 k-points. Near the edges the fit misses a point that is left out of it by about 7 meV, on average.", "The bands have a gap of 2.33 eV, against a gap of 1.91 eV in r²SCAN with spin–orbit coupling.", "Within 0.3 eV of their top, the valence bands have maxima at Γ (one valley), at a point near k = (0.02, 0, 0.19) (2 valleys, 0.09 eV lower), at a point near k = (0.35, 0, −0.52) (2 valleys, 0.09 eV lower) and at a point near k = (0.37, 0.5, −0.62) (2 valleys, 0.17 eV lower). Here k is in the reciprocal axes of the conventional cell. Valleys with a barrier of under 15 meV between them count as one. Where two bands cross, the interpolation can make the crossing look like a valley.", "The sums count the calculated bands' states within 1.2 eV of the band edges, with BoltzTraP2's limit on the Fermi function's argument (fd._FD_XMAX) set to 60. For the second set, our script finds the mean squared velocity at each energy in bins of 0.005 meV, on up to eight randomly shifted k-meshes.", "BoltzTraP2 interpolated the bands from 1,379 k-points that symmetry leaves distinct, and misses further points near the edges by about 1 meV. The crystal's lattice planes lie up to 9.4 Å apart, so each k-point near a band edge was put on a line of 16 across the zone, at right angles to those planes. As a check, the sums were repeated with lines of half as many, and with a Fourier series that is smoother from one line to the next, each time with other random shifts. That changes the given tables of Seebeck coefficients and conductivities by 3% or less, with a coefficient's size taken as at least 86 μV/K and at most 500.", "The highest power factor is sought among the dopings of 10¹⁷ to 10²¹ per cm³ that give the coefficient the carriers' own sign, and leave the Fermi level within 0.5 eV of the gap. At 900 K it is still rising at one of those limits."]}, "run_times": {"this_property": ["r²SCAN single point (20 atoms, 24 k-points): 15 s on 4 vCPUs (AMD EPYC).", "r²SCAN single point (20 atoms, 72 k-points): 9 s on 16 vCPUs (AMD EPYC).", "r²SCAN single point with band energies, 4 runs (20 atoms, 24 k-points): from 9 s (bands at 34 k-points) to 15 s (bands at 62 k-points) on 16 vCPUs (AMD EPYC), summing to 47 s.", "r²SCAN+SOC single point with band energies, 8 runs (20 atoms, 24 k-points): from 8 s (bands at 5 k-points) to 2.7 min (bands at 86 k-points) on 16 vCPUs, summing to 7.3 min.", "Gaussian-process model of a hybrid's correction to the bands, 4 runs: 2 to 4 s each on 4 vCPUs (AMD EPYC), summing to 11 s.", "HSE06+SOC single point with band energies, 4 runs (20 atoms, 12 k-points, light settings): from 1.7 min (bands at 9 k-points) to 3.3 min (bands at 12 k-points) on 32 vCPUs (Intel Xeon), summing to 11 min.", "r²SCAN+SOC single point with band energies, 12 runs (20 atoms, 24 k-points): from 66 s to 2.9 min (both of those: bands at 91 k-points) on 16 vCPUs (Intel Xeon), summing to 25 min.", "BoltzTraP2, band interpolation and Boltzmann transport, 3 runs (20 atoms, 16 bands): from 26 s (714 irreducible k-points) to 43 s (1,379 irreducible k-points) on 4 vCPUs (AMD EPYC), summing to 1.8 min.", "BoltzTraP2, band interpolation and search for valleys (20 atoms, 16 bands, 292 irreducible k-points): 6 s on 4 vCPUs (AMD EPYC).", "Together these used 15 vCPU-hours."]}}